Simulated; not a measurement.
{"formula": "FeSe2", "space_group": "Pnnm", "property": "relaxed structure and ground state", "method": {"name": "OFR2", "program": "VASP 6.6.1", "in_general": "The crystal is relaxed with density functional theory in VASP, a plane-wave PAW code, using OFR2, a meta-GGA functional that takes the density's Laplacian in place of the orbitals' kinetic energy, with spin. DFT starts from a learned potential's guess (PET-MAD or PET-OMat) where that lies near the starting structure, and from the starting structure too where the guess goes far. A few collinear magnetic orders are tried wherever a moment survives, and the relaxation keeps the starting symmetry unless such an order lowers it. All this is at 0 K, for perfectly ordered crystals, without zero-point energy, spin–orbit coupling, a Hubbard U or long-range dispersion forces. VASP gives the energies, forces and stresses, and our own optimiser moves the atoms and the cell, with the stress corrected for the finite cutoff. In our tests 14 of 17 magnets with up to four atoms gave a result, for 4 to 38 core-hours each, and most larger ones hadn't after three hours on 16 CPUs. Its stress missed its energy's slope by enough to move the volumes of elemental H, Mn and Fe by 4 to 5%, and its forces on Zr were noisy by up to 0.08 eV/Å. Two elements that it doesn't take here converged in it to energies that seem too low by over 0.1 eV per atom, and a compound could do the same.", "caveats": ["In our tests this functional took one or more elements, which it isn't run on, to energies that seem too low by over 0.1 eV per atom. A compound could do the same."]}, "values": {"volume_Å3_per_atom": 16.16, "density_g_per_cm3": 7.32, "formation_energy_eV_per_atom": -0.437, "band_gap_eV": 0.58, "least_direct_gap_eV": 1.08, "magnetic_order": "none"}, "structure": {"cell": {"a": 4.758, "b": 5.723, "c": 3.56}, "sites": [["Fe", "2a", 0, 0, 0], ["Se", "4g", 0.2164, 0.3679, 0]], "relaxed_in": "OFR2", "starting_structure": "a measured one from the Crystallography Open Database", "before_relaxation": {"space_group": "Pnnm", "cell": {"a": 4.788, "b": 5.778, "c": 3.582}, "sites": [["Fe", "2a", 0, 0, 0], ["Se", "4g", 0.2148, 0.3692, 0]]}}, "measured": ["Measured at 198 K: a = 4.788 Å, b = 5.778 Å and c = 3.582 Å (Lavina et al., Crystals, 2018; COD 9017436). The relaxed volume is 2.2% smaller. In the measured cell, the relaxed fractional coordinates put every atom within 0.02 Å of its measured place."], "notes_on_the_results": {"notes": ["Relaxed FeSe₂: space group Pnnm, 6 atoms in the primitive cell, 16.16 Å³ per atom, 7.32 g/cm³", "Neighbours: Fe has 6 Se (2 at 2.34 and 4 at 2.36 Å) [FeSe₆ octahedron, angles 82 to 98°]. Se has 3 Fe (1 at 2.34 and 2 at 2.36 Å) and 1 Se at 2.56 Å. The shortest Fe–Fe distance is 3.56 Å.", "Formation energy: −0.437 eV per atom, from ferromagnetic bcc Fe (space group Im-3m) and trigonal Se (space group P3_121).", "Magnetism: no moments. No lower state came from starting with parallel or opposed spins.", "Band gap (OFR2): 0.58 eV, indirect, from a point near k = (0.36, 0, 0) to the zone-boundary point k = (0, 0.5, 0.5). The least direct gap is 1.08 eV, at a point near k = (0, 0.36, 0). Here k is in the reciprocal axes of the conventional cell."]}, "run_times": {"this_calculation": ["VASP, OFR2 single point, 10 runs (6 atoms): from 41 s (90 k-points, light settings) to 3.1 min (240 k-points, spin-polarised, light settings) on 4 vCPUs, summing to 21 min.", "VASP, OFR2 single point, 3 runs (12 atoms, spin-polarised, light settings): from 3.5 min (5×5×5 k-mesh) to 4.9 min (112 k-points) on 16 vCPUs (AMD EPYC), summing to 12 min.", "The learned potential PET-OMat, finite-difference Hessian to precondition DFT's relaxation (6 atoms): 15 s on 4 vCPUs (AMD EPYC).", "VASP, OFR2 relaxation (6 atoms, 96 k-points, 3 steps): 3.4 min on 4 vCPUs (Intel Xeon).", "VASP, OFR2 single point with band energies (6 atoms, 200 k-points, bands at 298 k-points): 3.1 min on 16 vCPUs (AMD EPYC).", "Together these used 5.8 vCPU-hours."]}}